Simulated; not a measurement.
{"formula": "WCr8", "space_group": "I4/mmm", "property": "orbital make-up of the electronic states", "method": {"name": "r²SCAN, with Löwdin's projections of the states", "program": "our DFT code", "known_error": "In our tests on 61 crystals, our DFT code and VASP agreed within 0.05 eV on a centre and 1 point on a share nine times in ten, but another choice of orbitals often changes a share by 10 to 60% of itself, and typically moves a centre by 0.1 eV, or by 0.3 for an early metal's d and 0.7 for a metal's p."}, "notes": ["Our DFT code projects the states on free atoms' orbitals, made orthogonal by Löwdin's method, and our own script averages over energy, so counts and shares are approximate.", "A shell's centre is the mean energy of the middle 80% of its filled states, over all its element's atoms, and its marks are the means around their 10% and 90% points. Its count includes its share of the bonds, so a formally empty shell has one too.", "Energies are from the Fermi level, and states are counted down to −17 eV. A shell may have gaps between its marks, so its centre is a mean and needn't be a level. Weight in a distant band can pull a mark far out, and the centre too.", "Densities of states are of both spins, and are converged to about 5%, except beside narrow peaks and in dips. Those at the Fermi level are averaged over about 0.1 eV, so beside a steep edge they take in its tail.", "The rest of the states lies in shells that aren't named, such as most elements' outer s, or in no orbital, as between the atoms. Most metals' empty p shells aren't projected on, so their neighbours' counts and shares take in part of that weight.", "These states are calculated without spin–orbit coupling, which would split W 5d.", "The remaining notes are on the crystal's structure and ground state.", "r²SCAN puts the magnetic metals Cr, Fe and Co too low in energy beside many of their compounds, so one that has been made can seem unstable, most of all where that element is among its competing phases.", "The magnetic orders were compared without spin–orbit coupling, which is strong on W, and can change which is lowest.", "r²SCAN can give a metal moments that are too large, or that the real one lacks, and can choose the wrong order."], "structure": {"cell": {"a": 8.924, "c": 2.982}, "sites": [["W", "2a", 0, 0, 0], ["Cr", "8h", 0.3325, 0.3325, 0], ["Cr", "8i", 0.3351, 0, 0]], "relaxed_in": "r²SCAN", "starting_structure": "a calculated one from the Alexandria database"}, "values": {"filled_shells": {"W 5d": {"electrons_per_atom": 5.0, "centre_eV": -2.91, "lower_mark_eV": -4.6, "upper_mark_eV": -1.0}, "Cr 3d": {"electrons_per_atom": 5.0, "centre_eV": -2.45, "lower_mark_eV": -4.0, "upper_mark_eV": -1.3}}, "states_at_the_fermi_level_per_eV_per_atom": 0.15, "mean_states_per_eV_per_atom_in_ranges_from_the_fermi_level": {"−1.5 to 0 eV": 0.67, "−0.3 to 0 eV": 0.16, "0 to 0.3 eV": 0.15, "0 to 1.5 eV": 1.16}, "shares_at_the_fermi_level_percent": {"Cr 3d": 59, "W 5d": 10, "the rest": 31}, "states_at_the_fermi_level_per_eV_per_atom_of_its_element": {"W 5d": 0.14, "Cr 3d": 0.1}}, "ground_state": {"method": "r²SCAN", "program": "our DFT code", "energy_above_hull_meV_per_atom": 74, "magnetic_order": "antiferromagnetic"}, "notes_on_the_results": {"notes": ["Within 1.5 eV of the Fermi level the density of states, per eV and atom and averaged over about 0.1 eV, is highest (2.34) at +1.40 eV. Within 1.5 eV of the Fermi level it is lowest (0.15) at +0.15 eV."]}, "run_times": {"this_property": ["Our DFT code, r²SCAN single point with density of states (18 atoms, 192 k-points, 1,408-point k-mesh for the density of states, spin-polarised): 57 s on 16 vCPUs (AMD EPYC)."]}}